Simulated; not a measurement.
{"step": "Ru(Me-amd)(CO)* → Ru(Me-amd)* + CO*", "abbreviations": {"Me-amd": "N,N'-dimethylacetamidinate, C4H9N2"}, "face": "Ru(10-15)", "about": "Part of a network of reactions for the thermal atomic layer deposition of Ru on itself. The slab was cut from the crystal at rev-vdW-DF2's lattice (a = 2.711, c = 4.276 Å), and is 7.2 Å thick, with its lowest 50% of atoms held. It has narrow (0001) terraces, between steps of both close-packed sorts. In rev-vdW-DF2's tests of this slab with Cl, CO and an adatom, a finer k-mesh than the energies' moved an energy of adsorption by up to 0.01 eV (0.6%), a wider cell (where the site was the same) by 0.01 eV (0.6%), and more held layers by 0.13 eV (7.0%), where the percentages are of those energies' mean size.", "method": "Plane-wave PAW DFT in our DFT code. rev-vdW-DF2 made the structures and vibrations, from starts that learned potentials proposed, and r²SCAN+rVV10, optB88-vdW and RPBE are single points on those structures. optB88-vdW is close kin to rev-vdW-DF2, so their agreement shows little, and RPBE has no dispersion, so it binds large fragments too weakly. A star marks what is adsorbed. Each fragment is alone in its cell on a clean face, where a film that grows is crowded and rough. Energies are electronic, with no zero-point energy unless they say so. The slab is Ru80, with its lowest 40 atoms held, in a cell of 1.35 nm² by 25 Å, with a dipole correction. Its k-mesh is 2×2 shifted for structures and 3×3 for energies, which are extrapolated from a Gaussian smearing of 0.2 eV. Each energy had a search for lower electronic states. rev-vdW-DF2's also tested for a magnet, and the other methods have spin only where it found one. Wavenumbers are with the slab held still, so by the reduced mass the stretch of a bond to one of its atoms is too low, by up to about half where that atom is much the lighter. Reactants and products are each at their lowest found, and apart, from runs that aren't among those timed here. Atoms count as bonded within 1.22 times the sum of their covalent radii plus 0.1 Å, and hollows of different stacking aren't told apart.", "search": "The learned potential PET-MAD began 18 scans and 40 guesses with the bonds half made, and refined the lowest, which it also tried at 24 other places. Another learned potential climbed from 32 copies of the lowest tops. DFT tried 3 of the lowest paths, and a lower one may exist. Moves between sites and conformers are taken to be faster than the step. One calculator jumped between all these structures, which is the likely cause of any warning on its trajectory's energy.", "known_errors": ["Against 15 barriers of small molecules on Ru, Rh, Ir and NiAl, derived from measurements (three are those of functionals that match molecular beams, one of them RPBE), the mean absolute error was 0.41 eV (46% of the mean size) in rev-vdW-DF2, 0.50 (55%) in r²SCAN+rVV10, 0.35 (39%) in optB88-vdW and 0.16 (18%) in RPBE. On average rev-vdW-DF2 put the 7 from the gas 0.56 eV (77%) too low, the 5 splittings on the surface 0.29 eV (31%) too low and the 3 recombinations 0.28 eV (22%) too high. In rev-vdW-DF2, 29 differences between them of over 0.2 eV (0.87 on average) were 58% off, and 86% had the right sign. So rev-vdW-DF2 missed our pass mark (0.2 eV and 25%, with differences under 50% off and 85% right in sign). RPBE met it. Trends between faces are barely tested. No measured case had a halogen, a precursor or a large ligand, or was on Mo or a silicide.", "In all 26 whole reactions that were checked against tabulated enthalpies (of metal halides, carbonyls and RuO₄), all four methods put the way from the gaseous precursor to the film too far uphill, by a mean 1.6 to 1.9 eV a molecule (47% to 57% of the mean size). Their spread doesn't show this error, and how it's shared among the steps is unknown.", "A random 162 steps were searched again on PET-MAD alone, about three times as hard and from another seed. In rev-vdW-DF2 its top was over 0.1 eV lower (about 14% of a typical barrier) in 24, and that much higher in 11. Only 10 of the lower ones were converged saddles that lead to the products, and those were at most 0.5 eV lower.", "As a test of the program alone, VASP made r²SCAN+rVV10 single points on the same structures for 1099 steps of smaller fragments without spin. Its barriers differed from our DFT code's by a mean 0.004 eV (0.6% of their mean size), and by at most 0.03."], "outcome": "The top is a saddle that was converged on DFT's forces, with a negative curvature along its mode. DFT relaxations from its two sides gave the structures before and after it. Those could stop at 0.05 eV/Å, so either may be a shelf and no true minimum.", "top_above_the_reactants_eV": {"rev-vdW-DF2": 0.15, "r²SCAN+rVV10": 0.21, "optB88-vdW": 0.1, "RPBE": 0.09, "range": "0.12 eV, 87% of their mean size (0.11 eV without RPBE)"}, "reaction_energy_eV": {"rev-vdW-DF2": -0.17, "r²SCAN+rVV10": -0.23, "optB88-vdW": -0.09, "RPBE": 0.1, "range": "0.33 eV, 224% of their mean size (0.14 eV without RPBE)", "signs": "differ, but only by RPBE's"}, "rates": {"about": "By transition-state theory, at kT/h over the highest in free energy of the top and the two sides, with no tunnelling, diffusion or count of equivalent paths. Where two fragments meet, a constant is per site, and is to be multiplied by both coverages. The adsorbate's atoms vibrate harmonically on a rigid slab, with imaginary modes and those under 50 cm⁻¹ raised to that, which understates the entropy of what is loosely bound.", "°C": [200, 300, 400], "forward": {"rev-vdW-DF2_zero_point_change_to_the_top_eV": -0.02, "rev-vdW-DF2_prefactor_over_the_top_at_300_°C_per_s": "5.7e+12", "log10_rate_constant_per_s": {"rev-vdW-DF2": [11.4, 11.6, 11.8], "r²SCAN+rVV10": [10.7, 11.1, 11.4], "optB88-vdW": [11.9, 12.1, 12.2], "RPBE": [11.6, 11.8, 12.0], "range": [1.2, 1.0, 0.8], "range_without_RPBE": [1.2, 1.0, 0.8]}}, "backward": {"rev-vdW-DF2_zero_point_change_to_the_top_eV": 0.0, "rev-vdW-DF2_prefactor_over_the_top_at_300_°C_per_s": "2.2e+13", "log10_rate_constant_per_s": {"rev-vdW-DF2": [9.9, 10.5, 11.0], "r²SCAN+rVV10": [8.7, 9.5, 10.1], "optB88-vdW": [11.3, 11.7, 12.0], "RPBE": [13.0, 13.1, 13.1], "range": [4.3, 3.6, 3.0], "range_without_RPBE": [2.6, 2.2, 1.9]}}}, "in_rev-vdW-DF2": {"apart": {"Ru(Me-amd)(CO)*": "Ru to 5 Ru; N to 1 Ru (×2); C to 1 Ru", "Ru(Me-amd)*": "Ru to 5 Ru; N to 1 Ru (×2)", "CO*": "C to 3 Ru; O to 2 Ru"}, "along_the_path": {"before": {"eV_against_the_top_on_the_structures_mesh": -0.05, "parting_Ru1–C17_Å": 2.04, "bonded": "Ru to 5 Ru; N to 2 Ru; C to 1 Ru"}, "top": {"eV_against_the_top_on_the_structures_mesh": 0.0, "parting_Ru1–C17_Å": 2.36, "bonded": "Ru to 5 Ru; N to 2 Ru; C to 1 Ru"}, "after": {"eV_against_the_top_on_the_structures_mesh": -0.15, "parting_Ru1–C17_Å": 3.35, "bonded": "Ru to 5 Ru; N to 2 Ru; C to 2 Ru"}}, "at_the_top": {"bonds_to_the_slab_Å": {"Ru1–Ru(s)": [2.47, 2.6, 2.63, 2.71, 2.71], "N6–Ru(s)": [2.12, 2.2], "C17–Ru(s)": [1.91]}, "own_bonds_Å": {"C2–N6": 1.48, "N6–C7": 1.4, "C7–C8": 1.5, "Ru1–N12": 2.07, "C7–N12": 1.31, "N12–C13": 1.47, "Ru1–C17": 2.36, "C17–O18": 1.18}, "bader_charge_e": -0.42, "bader_charges_e": {"Ru1": 0.3, "C2": 0.3, "N6": -1.03, "C7": 0.95, "C8": 0.01, "N12": -1.1, "C13": 0.3, "C17": 0.72, "O18": -1.11}, "work_function_eV": {"clean": 4.87, "with_it": 4.19}, "d_band_centre_of_the_bonded_atoms_when_clean_eV": -1.43, "largest_move_of_a_slab_atom_Å": 0.17, "wavenumbers_cm-1": "98i 34 45 74 101 107 117 142 146 169 172 197 215 236 244 250 321 347 360 377 406 534 562 625 801 943 983 1007 1066 1076 1081 1099 1128 1262 1347 1378 1391 1405 1417 1421 1428 1435 1443 1498 1816 2905 2911 2939 2976 2977 2996 3009 3015 3049", "structure_Å": "Ru1 0.00 0.00 0.66; C2 3.01 2.81 2.52; H3 3.92 2.89 1.90; H4 3.12 1.95 3.20; H5 2.92 3.74 3.11; N6 1.85 2.60 1.62; C7 0.64 2.50 2.32; C8 0.26 3.58 3.29; H9 -0.77 3.93 3.08; H10 0.29 3.23 4.33; H11 0.93 4.45 3.18; N12 -0.13 1.45 2.12; C13 -1.38 1.36 2.89; H14 -1.20 1.48 3.97; H15 -1.83 0.37 2.71; H16 -2.11 2.12 2.54; C17 1.46 -1.55 1.69; O18 1.06 -1.83 2.76; Ru(s) -0.16 1.17 -1.51; Ru(s) 0.13 -1.62 -1.50; Ru(s) -2.23 -0.44 -0.68; Ru(s) 2.05 1.41 -0.12; Ru(s) 2.25 -1.33 -0.04; Ru(s) 1.80 4.00 -0.09"}}, "run_times": ["a search for a fragment's poses with the learned potential PET-MAD (98 atoms): 1,266 s on 16 vCPUs (AMD EPYC).", "a search for a step's saddles with the learned potential PET-MAD (98 atoms): 1,290 s on 16 vCPUs (Intel Xeon).", "rev-vdW-DF2 search for a saddle and its ends in our DFT code, with the learned potential PET-MAD choosing the steps (98 atoms): 1,532 s on 16 vCPUs (AMD EPYC).", "rev-vdW-DF2 relaxation of a slab in our DFT code (80 atoms): 45 s on 16 vCPUs (AMD EPYC).", "rev-vdW-DF2 single point on a slab in our DFT code, with a search for lower electronic states, 3 runs (80 to 98 atoms): 31 to 680 s each on 16 vCPUs (AMD EPYC, Intel Xeon).", "r²SCAN+rVV10 single point on a slab in our DFT code, with a search for lower electronic states, 2 runs (80 to 98 atoms): 170 to 338 s each on 16 vCPUs (AMD EPYC, Intel Xeon).", "optB88-vdW single point on a slab in our DFT code, with a search for lower electronic states, 2 runs (80 to 98 atoms): 45 to 74 s each on 16 vCPUs (AMD EPYC).", "RPBE single point on a slab in our DFT code, with a search for lower electronic states, 2 runs (80 to 98 atoms): 39 to 86 s each on 16 vCPUs (AMD EPYC, Intel Xeon).", "searches for saddles and their ends with a learned potential, and not DFT (98 atoms): 48 s on one shared H100.", "rev-vdW-DF2 force constants of an adsorbate by finite differences in our DFT code, 3 runs (98 atoms): 999 to 2,559 s each on 16 vCPUs (AMD EPYC, Intel Xeon)."]}